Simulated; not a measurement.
{"formula": "Zn2(AsO4)(OH)", "space_group": "Pnnm", "property": "phonon spectrum", "method": {"name": "harmonic phonons by finite displacements in r²SCAN", "program": "The DFT code for the forces and phonopy 4.13 for the interpolation, with our own scripts for the force constants and sums", "known_error": "In our tests of r²SCAN on insulators without moments, the highest optical frequency at Γ, without any longitudinal shift, was typically 1.3% from the measured one (91 crystals) and the entropy at 298 K 1.2% (62), with nine in ten within about 6 and 4%, but one soft polar mode was 30% too low."}, "notes": ["The force constants are from frozen waves at 8 distinct wavevectors, on a superlattice that is at least 12 Å across.", "The LO–TO splitting is from Born charges and ε∞ found by perturbation theory with r²SCAN.", "The sums over the modes are given whether or not the crystal survives to each temperature, and leave out anharmonicity and thermal expansion.", "An instability between the calculated wavevectors could be missed, as could a weak one to a uniform strain.", "The Debye temperature is that of a Debye spectrum with the same mean frequency, and can lie far from the usual one, which rests on the sound waves.", "The dispersion's lines are in the reciprocal axes of the conventional cell, and run from Γ up to the wave that doubles the primitive cell. A point with * is interpolated, which is least sure for the lowest branches, and can make a real mode imaginary. At ζ = 0 the longitudinal modes have their shift for that direction. Only the lowest and the highest modes are listed, and … stands for the rest.", "Wavevectors q are in the reciprocal axes of the conventional cell.", "The remaining notes are on the crystal's structure and ground state.", "The gap in r²SCAN is typically 20 to 30% too narrow, by our tests."], "structure": {"cell": {"a": 8.304, "b": 8.513, "c": 6.056}, "sites": [["Zn", "4e", 0, 0, 0.248], ["Zn", "4g", 0.1356, 0.3654, 0], ["H", "4g", 0.2147, 0.0853, 0], ["As", "4g", 0.2494, 0.7453, 0], ["O", "4g", 0.1047, 0.6059, 0], ["O", "4g", 0.1072, 0.1288, 0], ["O", "4g", 0.4268, 0.6462, 0], ["O", "8h", 0.229, 0.8636, 0.2236]], "relaxed_in": "r²SCAN", "starting_structure": "a measured one from the Crystallography Open Database"}, "values": {"has_imaginary_modes": false, "highest_frequency_cm-1": 3742, "optical_frequencies_at_gamma_cm-1": [40, 57, 64, 64, 81, 87, 95, 96, 105, 110, 111, 118, 125, 132, 137, 138, 140, 141, 142, 143, 146, 159, 170, 171, 189, 194, 198, 199, 202, 204, 206, 209, 211, 214, 226, 232, 232, 232, 251, 268, 272, 272, 282, 301, 305, 307, 307, 308, 322, 328, 329, 344, 353, 363, 369, 370, 370, 370, 371, 391, 398, 405, 412, 415, 447, 457, 459, 462, 466, 483, 486, 489, 506, 514, 523, 527, 533, 711, 716, 720, 724, 764, 766, 785, 786, 799, 801, 806, 808, 808, 817, 819, 820, 824, 848, 856, 879, 882, 882, 919, 920, 3739, 3740, 3740, 3742], "frequencies_at_zone_boundary_cm-1": {"q = (1/2, 0, 0)": [41, 41, 54, 54, 65, 65, 69, 69, 92, 92, 95, 95, 100, 100, 125, 125, 128, 128, 133, 133, 143, 143, 151, 151, 153, 153, 187, 187, 194, 194, 201, 201, 209, 209, 219, 219, 223, 223, 234, 234, 237, 237, 273, 273, 277, 277, 303, 303, 313, 313, 317, 317, 336, 336, 348, 348, 367, 367, 370, 370, 383, 383, 389, 389, 405, 405, 436, 436, 459, 459, 462, 462, 476, 476, 505, 505, 529, 529, 533, 533, 713, 713, 722, 722, 776, 776, 785, 785, 804, 804, 807, 807, 818, 818, 825, 825, 843, 843, 865, 865, 886, 886, 919, 919, 3740, 3740, 3742, 3742], "q = (0, 1/2, 0)": [47, 47, 61, 61, 62, 62, 84, 84, 89, 89, 106, 106, 109, 109, 113, 113, 122, 122, 126, 126, 145, 145, 147, 147, 166, 166, 187, 187, 191, 191, 197, 197, 204, 204, 212, 212, 229, 229, 234, 234, 246, 246, 265, 265, 274, 274, 308, 308, 318, 318, 326, 326, 332, 332, 333, 333, 366, 366, 370, 370, 383, 383, 386, 386, 413, 413, 438, 438, 461, 461, 466, 466, 475, 475, 506, 506, 522, 522, 541, 541, 713, 713, 722, 722, 765, 765, 795, 795, 797, 797, 802, 802, 818, 818, 819, 819, 844, 844, 874, 874, 904, 904, 921, 921, 3740, 3740, 3742, 3742], "q = (0, 0, 1/2)": [55, 55, 68, 68, 75, 75, 84, 84, 116, 116, 117, 117, 126, 126, 127, 127, 141, 141, 142, 142, 151, 151, 161, 161, 163, 163, 176, 176, 178, 178, 197, 197, 197, 197, 215, 215, 218, 218, 225, 225, 250, 250, 255, 255, 276, 276, 310, 310, 313, 313, 337, 337, 338, 338, 343, 343, 348, 348, 375, 375, 391, 391, 393, 393, 425, 425, 438, 438, 447, 447, 468, 468, 469, 469, 514, 514, 515, 515, 528, 528, 717, 717, 726, 726, 764, 764, 793, 793, 798, 798, 811, 811, 824, 824, 827, 827, 853, 853, 872, 872, 897, 897, 903, 903, 3739, 3739, 3741, 3741], "q = (0, 1/2, 1/2)": [56, 56, 72, 72, 78, 78, 92, 92, 100, 100, 103, 103, 114, 114, 137, 137, 140, 140, 151, 151, 160, 160, 163, 163, 172, 172, 172, 172, 173, 173, 188, 188, 203, 203, 209, 209, 220, 220, 222, 222, 251, 251, 252, 252, 281, 281, 304, 304, 322, 322, 327, 327, 341, 341, 345, 345, 360, 360, 373, 373, 388, 388, 396, 396, 424, 424, 434, 434, 444, 444, 466, 466, 466, 466, 513, 513, 515, 515, 534, 534, 717, 717, 727, 727, 765, 765, 792, 792, 792, 792, 817, 817, 819, 819, 821, 821, 850, 850, 878, 878, 899, 899, 906, 906, 3739, 3739, 3741, 3741], "q = (1/2, 1/2, 0)": [58, 58, 58, 58, 63, 63, 81, 81, 83, 83, 98, 98, 115, 115, 116, 116, 130, 130, 133, 133, 141, 141, 144, 144, 162, 162, 180, 180, 197, 197, 200, 200, 201, 201, 203, 203, 214, 214, 239, 239, 252, 252, 267, 267, 275, 275, 304, 304, 323, 323, 328, 328, 333, 333, 333, 333, 366, 366, 379, 379, 380, 380, 382, 382, 405, 405, 438, 438, 462, 462, 465, 465, 473, 473, 513, 513, 516, 516, 544, 544, 713, 713, 722, 722, 774, 774, 791, 791, 794, 794, 798, 798, 818, 818, 821, 821, 842, 842, 884, 884, 897, 897, 913, 913, 3741, 3741, 3741, 3741], "q = (1/2, 0, 1/2)": [64, 64, 70, 70, 76, 76, 91, 91, 102, 102, 115, 115, 121, 121, 124, 124, 143, 143, 143, 143, 153, 153, 159, 159, 169, 169, 175, 175, 181, 181, 200, 200, 205, 205, 210, 210, 216, 216, 228, 228, 236, 236, 260, 260, 277, 277, 299, 299, 318, 318, 331, 331, 344, 344, 345, 345, 362, 362, 378, 378, 385, 385, 392, 392, 418, 418, 433, 433, 448, 448, 467, 467, 473, 473, 514, 514, 516, 516, 529, 529, 717, 717, 726, 726, 770, 770, 788, 788, 800, 800, 802, 802, 822, 822, 841, 841, 849, 849, 866, 866, 900, 900, 903, 903, 3740, 3740, 3740, 3740], "q = (1/2, 1/2, 1/2)": [69, 69, 73, 73, 76, 76, 84, 84, 93, 93, 105, 105, 117, 117, 130, 130, 140, 140, 150, 150, 162, 162, 167, 167, 171, 171, 172, 172, 188, 188, 189, 189, 194, 194, 211, 211, 214, 214, 221, 221, 245, 245, 254, 254, 276, 276, 306, 306, 327, 327, 333, 333, 334, 334, 345, 345, 361, 361, 378, 378, 385, 385, 395, 395, 426, 426, 437, 437, 439, 439, 467, 467, 469, 469, 509, 509, 515, 515, 536, 536, 717, 717, 727, 727, 772, 772, 787, 787, 796, 796, 798, 798, 818, 818, 827, 827, 854, 854, 885, 885, 898, 898, 902, 902, 3740, 3740, 3740, 3740]}, "dispersion_cm-1": {"(ζ, 0, 0)": {"ζ = 0": [0, 0, 0, 40, 57, 64, 64, 81, 87, 95, 97, 108, 110, 115, 118, 125, 132, "…", 920, 3739, 3740, 3741, 3742], "ζ = 1/4*": [24, 34, 41, 46, 56, 61, 63, 82, 87, 90, 95, 98, 111, 117, 120, "…", 920, 3739, 3740, 3741, 3742], "ζ = 1/2": [41, 41, 54, 54, 65, 65, 69, 69, 92, 92, 95, 95, 100, 100, 125, 125, 128, 128, 133, 133, 143, 143, 151, 151, 153, 153, 187, 187, 194, 194, "…", 865, 865, 886, 886, 919, 919, 3740, 3740, 3742, 3742]}, "(0, ζ, 0)": {"ζ = 0": [0, 0, 0, 40, 57, 64, 64, 82, 87, 95, 97, 105, 110, 111, 118, 125, 132, "…", 921, 3740, 3740, 3740, 3742], "ζ = 1/4*": [26, 33, 54, 55, 56, 61, 76, 80, 85, 96, 99, 103, 106, 110, 113, "…", 921, 3740, 3740, 3741, 3742], "ζ = 1/2": [47, 47, 61, 61, 62, 62, 84, 84, 89, 89, 106, 106, 109, 109, 113, 113, 122, 122, 126, 126, 145, 145, 147, 147, 166, 166, 187, 187, 191, 191, "…", 874, 874, 904, 904, 921, 921, 3740, 3740, 3742, 3742]}, "(0, 0, ζ)": {"ζ = 0": [0, 0, 0, 40, 57, 64, 64, 81, 87, 95, 97, 105, 110, 111, 118, 125, 132, "…", 920, 3739, 3740, 3740, 3742], "ζ = 1/4*": [32, 36, 53, 65, 65, 74, 82, 95, 97, 101, 105, 112, 117, 121, 124, "…", 915, 3739, 3740, 3740, 3742], "ζ = 1/2": [55, 55, 68, 68, 75, 75, 84, 84, 116, 116, 117, 117, 127, 127, 127, 127, 141, 141, 142, 142, 151, 151, 161, 161, 163, 163, 176, 176, 178, 178, "…", 872, 872, 897, 897, 903, 903, 3739, 3739, 3741, 3741]}}, "density_of_states": {"bin_width_cm-1": 200, "percent_of_modes": [30, 30, 15, 9, 13, 0, 0, 0, 0, 0, 0, 0, 0, 0, 0, 0, 0, 0, 4]}, "mean_frequency_cm-1": 516, "mean_frequency_by_element_cm-1": {"Zn": 172, "H": 1697, "As": 332, "O": 454}, "debye_temperature_of_the_mean_frequency_K": 990, "widest_gap_cm-1": 2817, "branch_groups": [{"branches": 46, "range_cm-1": [0, 290], "kinetic_energy_percent": {"Zn": 46, "O": 38, "As": 15}}, {"branches": 34, "range_cm-1": [299, 549], "kinetic_energy_percent": {"O": 82}}, {"branches": 4, "range_cm-1": [711, 727], "kinetic_energy_percent": {"H": 76, "O": 21}}, {"branches": 20, "range_cm-1": [764, 922], "kinetic_energy_percent": {"O": 67, "H": 22, "As": 11}}, {"branches": 4, "range_cm-1": [3739, 3742], "kinetic_energy_percent": {"H": 94}}], "zero_point_energy_meV_per_atom": 96.0, "vibrational_free_energy_meV_per_atom": {"50 K": 96, "100 K": 94, "200 K": 84, "298 K": 68, "600 K": -15, "1000 K": -178}, "vibrational_entropy_J_per_K_mol_atoms": {"50 K": 1.6, "100 K": 5.3, "200 K": 12.8, "298 K": 19.1, "600 K": 33.1, "1000 K": 44.6}, "isochoric_heat_capacity_J_per_K_mol_atoms": {"50 K": 3.2, "100 K": 7.9, "200 K": 14.0, "298 K": 17.5, "600 K": 21.8, "1000 K": 23.3}, "isochoric_specific_heat_at_298_K_J_per_g_K": 0.55, "mean_on_site_force_constant_N_per_m": {"Zn": 153, "H": 286, "As": 777, "O": 289}, "rms_displacement_along_one_axis_at_298_K_Å": {"Zn": 0.098, "H": 0.17, "As": 0.073, "O": 0.104}, "rms_displacement_along_one_axis_at_0_K_Å": {"Zn": 0.045, "H": 0.137, "As": 0.035, "O": 0.061}, "rms_displacement_by_axis_at_298_K_Å": {"Zn": {"a": 0.113, "b": 0.095, "c": 0.084}, "H": {"a": 0.129, "b": 0.162, "c": 0.21}, "As": {"a": 0.075, "b": 0.068, "c": 0.076}, "O": {"a": 0.1, "b": 0.099, "c": 0.112}}}, "measured": ["Measured: highest zone-centre phonon 3540 cm⁻¹ (powder, FTIR transmission)."], "ground_state": {"method": "r²SCAN", "program": "dft", "energy_above_hull_meV_per_atom": 0, "magnetic_order": "none"}, "notes_on_the_results": {"notes": ["The optical frequencies at Γ are without the shift of the longitudinal modes, which takes none above the highest.", "The zone's boundary is listed only where a wave doubles the cell. The softest mode there has 45% of its kinetic energy on O, 28% on Zn and 27% on As, and moves the atoms mostly along c. O moves furthest."]}, "run_times": {"this_property": ["r²SCAN single point, 143 runs: from 16 s (36 atoms, 64 k-points) to 2.1 min (72 atoms, 32 k-points) on 16 vCPUs, summing to 90 min.", "r²SCAN DFPT permittivity and Born charges with their ground state (36 atoms, 54 k-points, further k-points of its own for the field's response): 43 s on 16 vCPUs (AMD EPYC).", "phonopy, phonon spectrum and thermal properties from given force constants (36 atoms): 7 s on 4 vCPUs (AMD EPYC).", "phonopy, phonon density of states from given force constants (36 atoms): 3 s on 4 vCPUs (AMD EPYC).", "phonopy, phonon dispersion from given force constants (36 atoms): 2 s on 4 vCPUs (AMD EPYC).", "Together these used 24 vCPU-hours."]}}